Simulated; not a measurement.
{"material": "amorphous C₉₅H₅ at 3.152 g/cm³", "family": "covalent amorphous films", "design": {"base": "C", "second": "H", "second_percent": 5, "third": null, "third_percent": 0, "fourth": null, "fourth_percent": 0, "packing": 93}, "nominal_atomic_percent": {"C": 95.0, "H": 5.0}, "method": "Learned potentials (NEPs) cooled 6 melts of about 104 atoms (starting temperature 4000 K) at 35 to 140 K/ps, at the design's density. Of several coolings of each, the amorphous one of lowest energy was annealed by the learned potential PET-MAD. The amorphous ones were 5 from NEP89. r²SCAN+rVV10 then relaxed each glass's atoms at 0 K. Springs hindered gas molecules from forming while it was hot, and where there is Si they also hinder any O from bonding to C or H. The density is an input. So fast a quench leaves far more dangling bonds than a real film has, and the composition may really crystallise or unmix. VASP then calculated the cells in r²SCAN+rVV10 at one k-point, without spin. A cell counts as relaxed if no force is over 0.15 eV/Å. A learned potential proposes how the ions follow a strain or a field, and directions in which it slides are pinned. That can leave one cell's modulus a fifth too high. The moduli are Voigt's averages, an upper bound. Neighbours are counted within 0.4 Å of the sum of their covalent radii but not across four-membered rings, and their means are over the atoms other than hydrogen. The mean bond length averages each kind of bond's median, and leaves out bonds to hydrogen. The formation energy is from the elements' crystals and molecules, whose runs had their own cutoff and k-meshes, with no correction. The electrons' responses are plain r²SCAN's. The spectrum is of independent electrons on a finer mesh, with the empty bands raised by HSE06's shift. The index is at 633 nm, from ε∞ in a finite field, with that spectrum's dispersion. A defect's absorption can pull a cell's index below √ε∞.", "check_against_measurements": {"summary": "Against measurements on deposited films, at their measured densities, this method's mean error, and its root-mean-square error in a change, were: Young's modulus 15% high and 31% (9 cases, and 4 with no value); index 31% high and 76% (10 cases, and 7 with no value); dielectric constant κ 4% low and 23% (13 cases, and 1 with no value). Over amorphous materials of all sorts, they were 1% high and 2% for 50 bond lengths, and 1% high and 13% for 53 coordination numbers. The index did no better than predicting no change. No formation energy or thermal conductivity was compared.", "properties": {"Young's modulus": {"bar": "missed, with an error in a change of 31%, against a bar of 22% and 143% for predicting no change", "least_change_taken_as_resolved": "37%"}, "dielectric constant κ": {"bar": "missed, with an error in a change of 23%, against a bar of 15% and 40% for predicting no change", "least_change_taken_as_resolved": "27%"}, "mean bond length": {"bar": "missed, with an error in a change of 2.7% among films, against a bar of 2% and 22% for predicting no change", "least_change_taken_as_resolved": "4%"}, "mean coordination number": {"bar": "missed, with an error in a change of 13% (15% among films), against a bar of 10% and 69% for predicting no change", "least_change_taken_as_resolved": "17%"}}, "failed": {"refractive index": "an error in a change of 76%, against a bar of 3.5% and 18% for predicting no change"}}, "caution": "Some of these results are doubtful; see the notes after them.", "density_g_per_cm3": {"mean": 3.152, "standard_error": 0.0, "cells": 5}, "youngs_modulus_gpa": {"mean": 761.128, "standard_error": 7.687, "cells": 5}, "mean_coordination": {"mean": 3.761, "standard_error": 0.03, "cells": 5}, "mean_bond_length_angstrom": {"mean": 1.521, "standard_error": 0.005, "cells": 5}, "formation_energy_ev_per_atom": {"mean": 0.572, "standard_error": 0.008, "cells": 5}, "pressure_gpa": {"mean": 13.414, "standard_error": 2.042, "cells": 5}, "reuss_lower_bound_on_youngs_modulus_gpa": 746.497, "neighbours": {"C": {"C": {"number": 3.709, "median_distance_angstrom": 1.521}, "H": {"number": 0.053, "median_distance_angstrom": 1.076}}, "H": {"C": {"number": 1.0, "median_distance_angstrom": 1.076}}}, "notes_on_the_results": {"remarks": ["1 of the 6 melts ended with crystallites or stacked layers, and is left out.", "Cell 1 gave no response to a field. The electrons didn't reach self-consistency.", "Cell 2 gave no response to a field. Its gap in r²SCAN is under 0.25 eV, which is too narrow for a finite field.", "Cell 4 gave no response to a field. Its gap in r²SCAN is under 0.25 eV, which is too narrow for a finite field.", "HSE06's highest filled and lowest empty levels at Γ, which may be a defect's, lie 0.99, 0.44, 0.36 eV apart in the cells. It puts the six levels on each side of the gap 0.76 eV further apart, on average, than r²SCAN does."]}, "run_times": ["melt and quenches on learned NEPs in LAMMPS, and an anneal on PET-MAD-S 1.6, 6 runs (101 to 106 atoms): 7,934 to 8,617 s each on 4 vCPUs (AMD EPYC).", "r²SCAN+rVV10 relaxation in VASP, 5 runs (101 to 106 atoms): 252 to 385 s each on 16 vCPUs (AMD EPYC, Intel Xeon).", "a step, with no result, 3 runs: 33 to 2,043 s each on 16 vCPUs (AMD EPYC, Intel Xeon).", "r²SCAN+rVV10 elastic constants in VASP, 5 runs (101 to 106 atoms): 285 to 948 s each on 16 vCPUs (AMD EPYC, Intel Xeon).", "HSE06 levels in VASP, 3 runs (101 to 106 atoms): 40 to 535 s each on 16 vCPUs (AMD EPYC, Intel Xeon).", "r²SCAN optical spectrum in VASP, 3 runs (101 to 106 atoms): 401 to 555 s each on 16 vCPUs (AMD EPYC)."]}